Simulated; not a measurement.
{"series": "Permittivity and gap: perovskite SrTiO₃ with 4 M for Sr and 4 Sc for Ti in 8 formula units, with its cations in a quasi-random order, stress-free", "what_changes": "M", "about": "These values are gathered from the members' own records, and the series may have further members that aren't given here. A pair of members is compared in the methods that have both. The methods disagree on it if two put it in opposite orders, each by more than any stated margin, and it's otherwise too close to tell if one is within that margin. Signs are counted likewise. A percentage is null where the mean size is within the margin. Agreement between methods doesn't show that they're right.", "quantities": [{"quantity": "1000 over the mean static permittivity", "methods_and_checks": ["DFT in VASP at 0 K, in small ordered cells, from structures that the learned potential PET-MAD proposed. Each functional has its own relaxations. A ferroelectric cell's permittivity is that of one frozen domain. So a dopant or strain that makes it more polar can lower it here, and yet raise it at room temperature, by bringing the Curie point nearer. No such permittivity has a check against measurements. Of the checks against measurements that bear on such cells, r²SCAN+rVV10 passed 2 and missed 3, as the members' records say. It missed the check of changes with doping and alloying. A doped cell is one arrangement in one shape of cell, either of which can decide the sign of a change. Undoped SrTiO₃ is slightly ferroelectric here in r²SCAN+rVV10 and PBEsol, but not in the LDA, so a change that undoes this can raise its permittivity. The real crystal isn't polar even when cold, because of its ions' quantum motion, which is left out here."], "members": [{"member": "Bi", "note": "As the cell repeats, its added Bi and Sc atoms form an endless network of sites under 4 Å apart. By formal charges, its ions' shifts give a polarisation in µC/cm² of 47.2 in r²SCAN+rVV10, 46.9 in PBEsol and 41.4 in the LDA. Its own record lists a doubt.", "r²SCAN+rVV10": 22.6, "PBEsol": 22.6, "LDA": 9.8}, {"member": "La", "note": "As the cell repeats, its added La and Sc atoms form an endless network of sites under 4 Å apart. By formal charges, its ions' shifts give a polarisation in µC/cm² of 10.4 in r²SCAN+rVV10, 11.6 in PBEsol and 9.7 in the LDA. Its own record lists a doubt.", "r²SCAN+rVV10": 19.5, "PBEsol": 20.0, "LDA": 17.1}], "agreement": {"margin": 0.4, "all methods": {"on_each_member's_sign": {"agree": 2, "disagree": 0}, "on_each_pair's_order": {"agree": 0, "disagree": 1}}, "PBEsol against r²SCAN+rVV10": {"on_each_member's_sign": {"agree": 2, "disagree": 0}, "on_each_pair's_order": {"agree": 1, "disagree": 0}, "mean_difference": 0.25, "mean_absolute_difference_as_percent_of_the_mean_size": 1.2, "mean_absolute_difference_in_changes_between_members_as_percent_of_their_mean_size": 16.1}, "LDA against r²SCAN+rVV10": {"on_each_member's_sign": {"agree": 2, "disagree": 0}, "on_each_pair's_order": {"agree": 0, "disagree": 1}, "mean_difference": -7.6, "mean_absolute_difference_as_percent_of_the_mean_size": 36.1, "mean_absolute_difference_in_changes_between_members_as_percent_of_their_mean_size": 335.5}}}, {"quantity": "the permittivity between fields of ±1 MV/cm along the most polarisable axis", "methods_and_checks": ["DFT in VASP at 0 K, in small ordered cells, from structures that the learned potential PET-MAD proposed. Each functional has its own relaxations. Of the checks against measurements that bear on such cells, r²SCAN+rVV10 passed none and missed 1, as the members' records say. A doped cell is one arrangement in one shape of cell, either of which can decide the sign of a change."], "members": [{"member": "Bi", "note": "As the cell repeats, its added Bi and Sc atoms form an endless network of sites under 4 Å apart. Its own record lists a doubt.", "r²SCAN+rVV10": 60.4, "PBEsol": 54.0, "LDA": 66.6}, {"member": "La", "note": "As the cell repeats, its added La and Sc atoms form an endless network of sites under 4 Å apart. The field switches it in every functional. Its own record lists a doubt.", "r²SCAN+rVV10": 95.3, "PBEsol": 99.8, "LDA": 84.6}], "agreement": {"margin": 2.5, "all methods": {"on_each_member's_sign": {"agree": 2, "disagree": 0}, "on_each_pair's_order": {"agree": 1, "disagree": 0}}, "PBEsol against r²SCAN+rVV10": {"on_each_member's_sign": {"agree": 2, "disagree": 0}, "on_each_pair's_order": {"agree": 1, "disagree": 0}, "mean_difference": -0.95, "mean_absolute_difference_as_percent_of_the_mean_size": 7.0, "mean_absolute_difference_in_changes_between_members_as_percent_of_their_mean_size": 31.2}, "LDA against r²SCAN+rVV10": {"on_each_member's_sign": {"agree": 2, "disagree": 0}, "on_each_pair's_order": {"agree": 1, "disagree": 0}, "mean_difference": -2.25, "mean_absolute_difference_as_percent_of_the_mean_size": 10.9, "mean_absolute_difference_in_changes_between_members_as_percent_of_their_mean_size": 48.4}}}, {"quantity": "the gap, in eV", "methods_and_checks": ["DFT in VASP at 0 K, in small ordered cells, from structures that the learned potential PET-MAD proposed. Each functional has its own relaxations, but for the hybrids and any G₀W₀, which are on the r²SCAN+rVV10 structures. Of the checks against measurements that bear on such cells, HSE06 passed 1 and missed none, as the members' records say. A doped cell is one arrangement in one shape of cell, either of which can decide the sign of a change."], "members": [{"member": "Bi", "note": "As the cell repeats, its added Bi and Sc atoms form an endless network of sites under 4 Å apart. Its own record lists a doubt.", "r²SCAN+rVV10": 3.28, "PBEsol": 2.9, "LDA": 2.74, "HSE06": 4.28, "dielectric-dependent hybrid": 4.39}, {"member": "La", "note": "As the cell repeats, its added La and Sc atoms form an endless network of sites under 4 Å apart. Its own record lists a doubt.", "r²SCAN+rVV10": 2.9, "PBEsol": 2.55, "LDA": 2.41, "HSE06": 4.1, "dielectric-dependent hybrid": 4.23}], "agreement": {"margin": 0.02, "all methods": {"on_each_member's_sign": {"agree": 2, "disagree": 0}, "on_each_pair's_order": {"agree": 1, "disagree": 0}}, "PBEsol against r²SCAN+rVV10": {"on_each_member's_sign": {"agree": 2, "disagree": 0}, "on_each_pair's_order": {"agree": 1, "disagree": 0}, "mean_difference": -0.365, "mean_absolute_difference_as_percent_of_the_mean_size": 11.8, "mean_absolute_difference_in_changes_between_members_as_percent_of_their_mean_size": 7.9}, "LDA against r²SCAN+rVV10": {"on_each_member's_sign": {"agree": 2, "disagree": 0}, "on_each_pair's_order": {"agree": 1, "disagree": 0}, "mean_difference": -0.515, "mean_absolute_difference_as_percent_of_the_mean_size": 16.7, "mean_absolute_difference_in_changes_between_members_as_percent_of_their_mean_size": 13.2}, "HSE06 against r²SCAN+rVV10": {"on_each_member's_sign": {"agree": 2, "disagree": 0}, "on_each_pair's_order": {"agree": 1, "disagree": 0}, "mean_difference": 1.1, "mean_absolute_difference_as_percent_of_the_mean_size": 35.6, "mean_absolute_difference_in_changes_between_members_as_percent_of_their_mean_size": 52.6}, "dielectric-dependent hybrid against r²SCAN+rVV10": {"on_each_member's_sign": {"agree": 2, "disagree": 0}, "on_each_pair's_order": {"agree": 1, "disagree": 0}, "mean_difference": 1.22, "mean_absolute_difference_as_percent_of_the_mean_size": 39.5, "mean_absolute_difference_in_changes_between_members_as_percent_of_their_mean_size": 57.9}}}]}